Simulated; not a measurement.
{"formula": "Y8MgAg2", "space_group": "C2/m", "property": "magnetic ordering temperature, exchange couplings and magnons", "method": {"name": "r²SCAN linear response, with a classical Monte Carlo", "program": "The DFT code and UppASD 6.0.2"}, "notes": ["The spins are turned slightly, with all the electrons free to relax, and the energy is mapped on E = −Σ J e·e over pairs of unit vectors, so a positive J favours parallel spins.", "The model leaves out anisotropy, which can hold a collinear order against a small gain.", "The Curie–Weiss temperature is much rougher than an ordering temperature, and can have the wrong sign where couplings compete.", "A coupling's neighbours are the number of such pairs that an atom of its first site has, on average.", "An element's sites are numbered as they come in the structure."], "caution": "Some of these results are doubtful; see the notes after them.", "structure": {"cell": {"a": 17.938, "b": 5.276, "c": 7.129, "beta": 108.83}, "sites": [["Y", "4i", 0.0954, 0, 0.4699], ["Y", "4i", 0.1741, 0, 0.9785], ["Y", "4i", 0.3087, 0, 0.6947], ["Y", "4i", 0.4681, 0, 0.2231], ["Mg", "2a", 0, 0, 0], ["Ag", "4i", 0.3175, 0, 0.2975]], "relaxed_in": "r²SCAN", "starting_structure": "a calculated one from the Alexandria database"}, "values": {"curie_temperature_K": null, "mean_field_temperature_K": null, "curie_weiss_temperature_K": 29, "model_keeps_the_order": false, "magnon_bandwidth_meV": null, "mean_spins_with_what_they_induce_μB": {"Y1": 0.17, "Y4": 0.15}, "chief_couplings": [{"pair": "Y1–Y4", "distance_Å": 3.56, "neighbours": 2, "J_meV": 2.08}, {"pair": "Y1–Y4", "distance_Å": 3.83, "neighbours": 2, "J_meV": 1.45}, {"pair": "Y1–Y4", "distance_Å": 5.39, "neighbours": 2, "J_meV": -0.64}, {"pair": "Y1–Y1", "distance_Å": 3.58, "neighbours": 1, "J_meV": 5.48}, {"pair": "Y1–Y1", "distance_Å": 5.28, "neighbours": 2, "J_meV": -0.61}, {"pair": "Y1–Y1", "distance_Å": 9.85, "neighbours": 4, "J_meV": -0.21}, {"pair": "Y4–Y4", "distance_Å": 3.71, "neighbours": 1, "J_meV": -0.79}, {"pair": "Y4–Y4", "distance_Å": 3.74, "neighbours": 1, "J_meV": 1.07}]}, "ground_state": {"method": "r²SCAN", "program": "dft", "energy_above_hull_meV_per_atom": 35, "magnetic_order": "ferromagnetic", "kind_of_order_is_decided_in_this_method": false}, "notes_on_the_results": {"notes": ["No d or f shell in it has a moment of over 0.25 μB, so the model takes the atoms with the largest moments for its spins. Such moments needn't act as rigid spins, so its temperatures may be far off.", "In this calculation it is a metal. The spins of Y4 are given the atoms' own moments, by Hirshfeld's partitioning, since the DFT code's figure for the moment that turns with each is much smaller, or of the other sign. The magnons depend on that choice, and are rough.", "All of one atom's couplings add up to: Y1 +9.23, Y4 +5.33 meV. The model fades them out between 12 and 24 Å, and each sum is of the faded ones, though the chief couplings are given whole.", "Cooled in UppASD, the model ends in a spiral with a period of about 16 Å, 2.9 meV per spin below this order. That gain is 44.0% of the cooled state's energy. In that state the Y1–Y4 pairs at 5.39 Å that are parallel in this order have a mean cosine of −0.52, and the Y1–Y1 pairs at 9.85 Å that are parallel in this order have a mean cosine of −0.90.", "In a classical Monte Carlo (UppASD) the cooled state orders at 32 K, against 52 K in mean field. Since that state isn't the collinear order that was calculated, neither of its temperatures is given as a value. Couplings from small turns may not hold so far from the calculated order, so they suggest only that turning some spins would lower it. Moments this small change their size as they turn, which the model leaves out, so the temperatures may be wrong by a factor of two or more.", "The response is on a k-mesh of 315 points, with a smearing of 0.1 eV.", "A metal's distant couplings converge slowly. In our test on 142 metals of up to 16 atoms, by the force theorem, a k-mesh 1.5 times as fine, with the couplings faded out by 36 Å, changed the mean-field temperature by a median 1%. It changed those stiffnesses and magnon speeds that we would give as values by a median 3%, and one in ten by over 14%, and it reversed the order's stability against small turns in 9 of the metals.", "The remaining notes are on the crystal's structure and ground state.", "The crystal's relaxation moved far from the starting structure.", "The magnetic order is undecided, since the lowest states are too close to rank with confidence. DFT often gives a metal weak moments that the real one lacks, so this one's may not be real."]}, "run_times": {"this_property": ["r²SCAN single point (11 atoms, 48 k-points, spin-polarised, light settings): 20 s on 4 vCPUs (AMD EPYC).", "r²SCAN single point with exchange couplings (11 atoms, 315 k-points, spin-polarised): 43 min on 16 vCPUs (Intel Xeon).", "UppASD, classical Heisenberg Monte Carlo temperature scan with the model's ground state (4 spins and 1,461 couplings per cell, supercells of some thousands of spins): 10 min on 2 vCPUs (AMD EPYC).", "Together these used 12 vCPU-hours."]}}